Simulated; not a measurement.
{"formula": "LiTlHfCl6", "space_group": "P-31c", "property": "band gap", "method": {"name": "HSE06, without phonons or spin–orbit coupling, but for the values that name the coupling", "program": "dft"}, "notes": ["The change that spin–orbit coupling makes to the gap is from HSE06 made self-consistent with it.", "In our tests on five halides of Tl or Pb, HSE06's gap with the coupling was 0.4 to 1.0 eV narrower than the measured one."], "structure": {"cell": {"a": 6.511, "c": 13.656}, "sites": [["Li", "2c", "1/3", "2/3", 0.25], ["Tl", "2b", 0, 0, 0], ["Hf", "2d", "2/3", "1/3", 0.25], ["Cl", "12i", 0.0101, 0.3784, 0.6458]], "relaxed_in": "r²SCAN+rVV10", "starting_structure": "a calculated one from the Alexandria database"}, "values": {"band_gap_eV": 4.32, "gap_type": "indirect", "valence_top_at": "Γ", "conduction_bottom_at": "M", "least_direct_gap_eV": 4.58, "least_direct_gap_at": "Γ", "band_gap_with_spin_orbit_eV": 4.21, "least_direct_gap_with_spin_orbit_eV": 4.43}, "ground_state": {"method": "r²SCAN+rVV10", "program": "dft", "energy_above_hull_meV_per_atom": 35, "band_gap_eV": 3.62, "band_gap_with_spin_orbit_eV": 3.5, "magnetic_order": "none"}, "notes_on_the_results": {"on_the_method": {"known_error": "In our tests on ten ionic halides to which it gave 4 to 6 eV, HSE06 was 1.1 to 2.6 eV narrower than the measured band gap."}}, "run_times": {"this_property": ["HSE06 single point with band energies (18 atoms, 12 k-points, bands at 5 k-points): 38 s on 16 vCPUs (Intel Xeon).", "HSE06 single point (18 atoms, 12 k-points): 16 s on 16 vCPUs (Intel Xeon).", "HSE06+SOC single point (18 atoms, 12 k-points): 1.8 min on 16 vCPUs (Intel Xeon).", "Together these used 44 vCPU-minutes."]}}